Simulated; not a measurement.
{"formula": "PdCu2Ga2", "space_group": "C2/m", "property": "Bader charges", "method": {"name": "r²SCAN, with Bader's analysis of the density", "program": "our DFT code", "known_error": "In our tests on over 100 crystals, our DFT code's and VASP's mean charges of an element differed by 0.01 e in the median, and by about 0.3 e at most, in perchlorates, where our DFT code's match a calculation with all the electrons."}, "notes": ["A Bader charge is not an oxidation state: in a salt it's usually smaller, and in an alloy it also counts how the atoms share the space.", "Our own script averages the atoms' charges, and gives any maximum of the density on a bond between two like atoms of a non-metal or metalloid to those atoms.", "Electrons between the atoms, as in an electride, count as an atom's unless the density has a maximum there."], "structure": {"cell": {"a": 8.27, "b": 3.507, "c": 6.162, "beta": 131.21}, "sites": [["Pd", "2a", 0, 0, 0], ["Cu", "4i", 0.3965, 0, 0.5919], ["Ga", "4i", 0.1931, 0, 0.7784]], "relaxed_in": "r²SCAN", "starting_structure": "a calculated one from the Alexandria database"}, "values": {"mean_charges_e": {"Pd": -0.59, "Cu": -0.04, "Ga": 0.33}, "mean_basin_volumes_Å3": {"Pd": 17.0, "Cu": 12.1, "Ga": 13.0}}, "ground_state": {"method": "r²SCAN", "program": "our DFT code", "energy_above_hull_meV_per_atom": 64, "magnetic_order": "none"}, "run_times": {"this_property": ["Our DFT code, r²SCAN single point with Bader charges (5 atoms, 1,296 k-points): 41 s on 4 vCPUs (AMD EPYC)."]}}